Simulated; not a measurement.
{"formula": "Tl3Bi3VS8", "space_group": "R-3m", "property": "magnetic ground state among collinear orders", "method": {"name": "r²SCAN+rVV10", "program": "dft", "known_error": "On metals of V to Ni other than oxides and halides in our tests, it told rightly whether a magnet has a net moment or is an antiferromagnet in 82 of 96, made strong magnets' net moments 14% too large on average, and gave moments to 13 of 22 that have no magnetic order. Its competing phases and elements may have used any of our builds. Put on one zero, their energies agreed within 0.13 meV per atom in nine of ten, but about one magnetic run in fifty ended in another state."}, "notes": ["The moments are spins alone, and a site's is that within a sphere whose radius is about 0.4 of its atom's shortest bond.", "A label such as S2 counts that element's sites, in the structure's order.", "The values with spin–orbit coupling rest on a further run, with no atom moved and the spins started along c. All the others leave it out.", "The polarisation is averaged over about 0.1 eV.", "Without a U, r²SCAN+rVV10 can turn an insulating sulfide or selenide with moments into a metal, as r²SCAN did GaV₄S₈ in our tests, though most such metals had no gap in HSE06 either.", "r²SCAN+rVV10 can give a metal moments that are too large, or that the real one lacks, and can choose the wrong order."], "caution": "Some of these results are doubtful; see the notes after them.", "structure": {"cell": {"a": 7.892, "c": 22.132}, "sites": [["Tl", "9d", 0.5, 0, 0.5], ["Bi", "9e", 0.5, 0, 0], ["V", "3a", 0, 0, 0], ["S", "6c", 0, 0, 0.2608], ["S", "18h", 0.1478, 0.8522, 0.0638]], "relaxed_in": "r²SCAN+rVV10", "starting_structure": "a calculated one from the Alexandria database"}, "values": {"magnetic_order": "ferromagnetic", "kind_of_order_is_decided_in_this_method": true, "net_moment_μB_per_formula_unit": 1.0, "magnetisation_T": 0.029, "site_moments_μB": {"V": 1.45, "S2": -0.08}, "spin_polarisation_at_fermi_level_percent": 100, "whole_band_gap_of_the_insulating_spin_eV": 0.91, "with_spin_orbit": {"sizes_of_spin_moments_μB": {"V": 1.47}, "net_spin_moment_μB_per_formula_unit": 0.98}, "without_it_on_the_same_k_points": {"sizes_of_spin_moments_μB": {"V": 1.47}, "net_spin_moment_μB_per_formula_unit": 1.0}, "list_of_orders": [{"order": "parallel spins", "energy_meV_per_magnetic_atom": 0}, {"order": "spins opposed in none of the V–V pairs at 7.89 Å and all at 8.67 Å", "energy_meV_per_magnetic_atom": 0.3}, {"order": "spins opposed in 1/3 of the V–V pairs at 7.89 Å and 1/6 at 8.67 Å", "energy_meV_per_magnetic_atom": 35}, {"order": "spins opposed in 2/3 of the V–V pairs at 7.89 Å and 1/3 at 8.67 Å", "energy_meV_per_magnetic_atom": 48}]}, "ground_state": {"method": "r²SCAN+rVV10", "program": "dft", "energy_above_hull_meV_per_atom": 58}, "notes_on_the_results": {"notes": ["By their coarse meshes of k-points, the list's energies can be several meV off.", "This is the lowest state found from eight collinear starts. The list's distances and energies, per V, are from rougher runs with fewer k-points, on the structure relaxed from parallel spins. With the two compared states relaxed and with the full k-points, the best other state lies 4.4 meV per V higher. The list leaves out further states, from +60 up.", "It is a half-metal, with its gap in the minority spin."]}}